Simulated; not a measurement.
{"formula": "Lu6Ni2Sn", "space_group": "Immm", "property": "plasma frequency and Fermi velocity", "method": {"name": "r²SCAN", "program": "The DFT code and BoltzTraP2 26.3.1", "known_error": "In our tests on 28 metals, its plasma frequencies missed the measured ones by 13% in the median and were mostly too high, most of all in the magnets Fe and FeSn, at 1.7 and 2.6 times the measured."}, "notes": ["BoltzTraP2 interpolated the bands from 1541 irreducible k-points. The sums over the Fermi surface are at 300 K, without spin–orbit coupling. The plasma frequency is Drude's, unscreened. All electrons are taken to have one mean free path λ, which isn't calculated. Correlations that make electrons heavier are left out."], "structure": {"cell": {"a": 9.13, "b": 9.361, "c": 9.823}, "sites": [["Lu", "8l", 0, 0.2911, 0.2323], ["Lu", "8m", 0.194, 0, 0.1748], ["Lu", "8n", 0.2921, 0.3169, 0], ["Ni", "4g", 0, 0.1456, 0], ["Ni", "4i", 0, 0, 0.3754], ["Sn", "2b", 0, 0.5, 0.5], ["Sn", "2d", 0.5, 0, 0.5]], "relaxed_in": "r²SCAN", "starting_structure": "a measured one from the Crystallography Open Database"}, "values": {"plasma_frequency_eV": 1.49, "rms_fermi_velocity_1e5_m_per_s": 1.79, "resistivity_times_mean_free_path_1e-16_ohm_m2": 44.6, "lowest_plasma_frequency_eV": 1.36, "highest_plasma_frequency_eV": 1.63, "resistivity_times_mean_free_path_along_best_axis_1e-16_ohm_m2": 40.5, "resistivity_times_mean_free_path_along_worst_axis_1e-16_ohm_m2": 49.0}, "ground_state": {"method": "r²SCAN", "program": "dft", "energy_above_hull_meV_per_atom": 21, "magnetic_order": "none"}, "notes_on_the_results": {"notes": ["The plasma frequency is 1.63 eV along a, 1.48 along b and 1.36 along c, with a root mean square of 1.49. On their own k-mesh, these sums have 0.62 states per eV and atom at the Fermi level.", "The resistivity times λ is 40.5 × 10⁻¹⁶ Ω m² along a, 45.0 along b and 49.0 along c, with a harmonic mean of 44.6."]}, "run_times": {"this_property": ["r²SCAN single point with band energies, 10 runs (18 atoms, 108 k-points): from 25 s (bands at 89 k-points) to 3.6 min (bands at 320 k-points) on 16 vCPUs, summing to 18 min.", "BoltzTraP2, band interpolation and Boltzmann transport, 5 runs (18 atoms, 10 bands): from 4 s (38 irreducible k-points) to 17 s (1,541 irreducible k-points) on 4 vCPUs (AMD EPYC), summing to 35 s.", "Together these used 4.9 vCPU-hours."]}}